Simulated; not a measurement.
{"formula": "Ta3VGe2C2", "space_group": "P3m1", "property": "plasma frequency and Fermi velocity", "method": {"name": "r²SCAN", "program": "The DFT code and BoltzTraP2 26.3.1", "known_error": "In our tests on 28 metals, its plasma frequencies missed the measured ones by 13% in the median and were mostly too high, most of all in the magnets Fe and FeSn, at 1.7 and 2.6 times the measured."}, "notes": ["BoltzTraP2 interpolated the bands from 216 irreducible k-points. The sums over the Fermi surface are at 300 K, without spin–orbit coupling. The plasma frequency is Drude's, unscreened. All electrons are taken to have one mean free path λ, which isn't calculated. Correlations that make electrons heavier are left out."], "structure": {"cell": {"a": 3.198, "c": 12.259}, "sites": [["Ta", "1a", 0, 0, 0], ["Ta", "1a", 0, 0, 0.3223], ["Ta", "1b", "1/3", "2/3", 0.5141], ["V", "1b", "1/3", "2/3", 0.8233], ["Ge", "1a", 0, 0, 0.6765], ["Ge", "1b", "1/3", "2/3", 0.1617], ["C", "1c", "2/3", "1/3", 0.4181], ["C", "1c", "2/3", "1/3", 0.9044]], "relaxed_in": "r²SCAN", "starting_structure": "a calculated one from the Open Quantum Materials Database"}, "values": {"plasma_frequency_eV": 4.3, "rms_fermi_velocity_1e5_m_per_s": 5.12, "resistivity_times_mean_free_path_1e-16_ohm_m2": 15.2, "lowest_plasma_frequency_eV": 4.0, "highest_plasma_frequency_eV": 4.45, "resistivity_times_mean_free_path_along_best_axis_1e-16_ohm_m2": 14.3, "resistivity_times_mean_free_path_along_worst_axis_1e-16_ohm_m2": 17.5}, "ground_state": {"method": "r²SCAN", "program": "dft", "energy_above_hull_meV_per_atom": 21, "magnetic_order": "none"}, "notes_on_the_results": {"notes": ["The plasma frequency is 4.45 eV in the ab plane and 4.00 along c, with a root mean square of 4.30. On their own k-mesh, these sums have 0.37 states per eV and atom at the Fermi level.", "The resistivity times λ is 14.3 × 10⁻¹⁶ Ω m² in the ab plane and 17.5 along c, with a harmonic mean of 15.2."]}, "run_times": {"this_property": ["r²SCAN single point with band energies (8 atoms, 576 k-points, bands at 100 k-points): 39 s on 4 vCPUs (Intel Xeon).", "r²SCAN single point with band energies, 2 runs (8 atoms, 576 k-points): 14 s (bands at 320 k-points) and 16 s (bands at 216 k-points) on 16 vCPUs (AMD EPYC).", "BoltzTraP2, band interpolation and Boltzmann transport, 2 runs (8 atoms, 5 bands): 6 s (100 irreducible k-points) and 6 s (216 irreducible k-points) on 4 vCPUs (AMD EPYC).", "Together these used 11 vCPU-minutes."]}}